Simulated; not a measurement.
{"formula": "C3H14Cl5N", "space_group": "Cc", "property": "effective masses", "method": {"name": "r²SCAN+rVV10 without spin–orbit coupling or phonons, as the bare bands' conductivity masses, averaged over each edge's carriers at 300 K", "program": "The DFT code and BoltzTraP2 26.3.1"}, "notes": ["A carrier's mass is the harmonic mean over directions.", "The distance to the next band is the least at one k-point, among the states within 0.1 eV of the edge.", "Coordinates of k are in the reciprocal axes of the conventional cell.", "The remaining notes are on the crystal's structure and ground state.", "In a crystal of molecules, the gap in r²SCAN+rVV10 was typically 35 to 45% narrower than by G₀W₀ in our tests."], "caution": "Some of these results are doubtful; see the notes after them.", "structure": {"cell": {"a": 7.201, "b": 13.183, "c": 12.088, "beta": 106.04}, "sites": [["C", "4a", 0, 0.0715, 0], ["C", "4a", 0.1955, 0.2245, -0.0009], ["C", "4a", 0.2422, 0.1255, 0.1767], ["H", "4a", -0.0011, 0.2035, 0.0905], ["H", "4a", 0.108, 0.0239, 0.9779], ["H", "4a", 0.086, 0.2525, 0.9243], ["H", "4a", 0.1154, 0.2843, 0.3614], ["H", "4a", 0.1656, 0.0843, 0.2284], ["H", "4a", 0.1934, 0.4894, 0.7388], ["H", "4a", 0.2549, 0.1323, 0.7138], ["H", "4a", 0.2671, 0.2871, 0.0525], ["H", "4a", 0.3008, 0.1784, 0.9726], ["H", "4a", 0.3139, 0.192, 0.2223], ["H", "4a", 0.3474, 0.0766, 0.1537], ["H", "4a", 0.3984, 0.4002, 0.4222], ["H", "4a", 0.4244, 0.4702, 0.5518], ["H", "4a", 0.502, 0.0634, 0.5456], ["N", "4a", 0.1007, 0.1594, 0.0683], ["Cl", "4a", 0.0385, 0.3665, 0.2087], ["Cl", "4a", 0.0729, 0.1279, 0.7177], ["Cl", "4a", 0.1668, 0.2306, 0.4573], ["Cl", "4a", 0.2754, 0.3998, 0.7529], ["Cl", "4a", 0.4905, 0.011, 0.4515]], "relaxed_in": "r²SCAN+rVV10", "starting_structure": "a calculated one from the Materials Project"}, "values": {"electron_mass_mₑ": 0.64, "electron_masses_by_direction_mₑ": {"at 12° from [101]": 0.58, "along b": 0.67, "at 17° from [10−1]": 0.7}, "electron_density_of_states_mass_mₑ": 0.63, "effective_density_of_conduction_states_at_300_K_per_cm3": 1.2e+19, "conduction_bottom_at": "Γ", "distance_to_the_next_conduction_band_eV": 0.49, "hole_mass_mₑ": 12, "hole_masses_by_direction_mₑ": {"along a": 6.2, "normal to the ab plane": 22, "along b": 24}, "hole_density_of_states_mass_mₑ": 13, "effective_density_of_valence_states_at_300_K_per_cm3": 1.2e+21, "valence_top_at": "zone-boundary point k = (0, 0, 0.5)", "distance_to_the_next_valence_band_eV": 0.0}, "ground_state": {"method": "r²SCAN+rVV10", "program": "dft", "energy_above_hull_meV_per_atom": 50, "magnetic_order": "none"}, "notes_on_the_results": {"notes": ["Two bands meet at the valence top, to within 5 meV."], "on_the_method": {"known_error": "We have no test on crystals of molecules or on bands as narrow as its holes', whose masses depend strongly on the functional, and whose real carriers often hop as small polarons."}}, "run_times": {"this_property": ["r²SCAN+rVV10 single point with band energies, 6 runs (46 atoms, 24 k-points): from 11 s (bands at 1 k-point) to 67 s (bands at 320 k-points) on 16 vCPUs (AMD EPYC), summing to 4.0 min.", "BoltzTraP2, band interpolation and Boltzmann transport (46 atoms, 15 bands, 392 irreducible k-points): 5 s on 4 vCPUs (AMD EPYC).", "Together these used 64 vCPU-minutes."]}}